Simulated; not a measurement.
{"formula": "BaCaMgTe3", "space_group": "Cmcm", "property": "Seebeck coefficient against doping and temperature", "of": {"carriers": "electrons"}, "method": {"name": "Boltzmann equation at a constant relaxation time, on r²SCAN's bands with spin–orbit coupling and without rVV10", "program": "The DFT code and BoltzTraP2 26.3.1", "known_error": "In our only tests with gaps over 1 eV in r²SCAN, on three oxides and TiCoSb, whose gaps reach 2.2 eV, it fell short of all 14 measured coefficients, typically by a third. Our checks add no k-points between the lines that a note describes, so a value can occasionally be off by several times what they show, above all where many bands cross near an edge, as in a supercell."}, "notes": ["Each mass is that of one parabolic band with as many electrons and the same conductivity or Seebeck coefficient.", "The values without an axis are for grains of all orientations side by side.", "While one sign of carrier conducts, the coefficient depends on how the relaxation time changes with energy, and not on its length. The second set of values has scattering in proportion to the density of states, which in doped crystals missed measurements by more, nearly always falling short, and sometimes had the wrong sign.", "The highest power factor is sought among the dopings of 10¹⁷ to 10²¹ per cm³ that give the coefficient the carriers' own sign, and leave the Fermi level within 0.5 eV of the gap.", "Doping only moves the Fermi level in the static crystal's bands, which is crude at 10²¹ per cm³. Phonon drag and polarons are left out, and whether the crystal can be so doped or so heated isn't calculated.", "The remaining notes are on the crystal's structure and ground state.", "The gap in r²SCAN+rVV10 is typically 20 to 30% too narrow, by our tests.", "With spin–orbit coupling a gap in r²SCAN+rVV10 is usually too narrow, so it needn't be nearer the real one than the gap without."], "caution": "Some of these results are doubtful; see the notes after them.", "structure": {"cell": {"a": 4.603, "b": 15.197, "c": 11.706}, "sites": [["Ba", "4c", 0, 0.247, 0.25], ["Ca", "4a", 0, 0, 0], ["Mg", "4c", 0, 0.5295, 0.25], ["Te", "4c", 0, 0.9222, 0.25], ["Te", "8f", 0, 0.3612, 0.563]], "relaxed_in": "r²SCAN+rVV10", "starting_structure": "a calculated one from the Open Quantum Materials Database"}, "values": {"net_doping_per_cm3": [1e+18, 1e+19, 1e+20, 1e+21], "seebeck_coefficient_microvolt_per_K": {"300 K": [-395, -205, -65, null], "600 K": [-486, -291, -120, null], "900 K": [-541, -344, -162, null]}, "seebeck_coefficient_with_scattering_by_density_of_states_microvolt_per_K": {"300 K": [-349, -164, -40, null], "600 K": [-436, -243, -80, null], "900 K": [-487, -291, -114, null]}, "seebeck_coefficient_by_axis_microvolt_per_K": {"a": {"300 K": [-394, -204, -65, null], "600 K": [-485, -290, -119, null], "900 K": [-540, -344, -163, null]}, "b": {"300 K": [-398, -208, -68, null], "600 K": [-491, -296, -125, null], "900 K": [-547, -351, -169, null]}, "c": {"300 K": [-392, -202, -62, null], "600 K": [-481, -286, -114, null], "900 K": [-532, -335, -151, null]}}, "conductivity_over_relaxation_time_1e18_per_ohm_m_s": {"300 K": [0.064, 0.63, 6.0, null], "600 K": [0.061, 0.61, 5.8, null], "900 K": [0.059, 0.59, 5.7, null]}, "conductivity_over_relaxation_time_by_axis_1e18_per_ohm_m_s": {"a": {"300 K": [0.099, 0.99, 9.2, null], "600 K": [0.095, 0.95, 9.0, null], "900 K": [0.091, 0.91, 8.7, null]}, "b": {"300 K": [0.05, 0.5, 5.0, null], "600 K": [0.05, 0.5, 5.0, null], "900 K": [0.05, 0.5, 4.9, null]}, "c": {"300 K": [0.042, 0.41, 3.7, null], "600 K": [0.039, 0.39, 3.6, null], "900 K": [0.036, 0.36, 3.4, null]}}, "undoped_seebeck_coefficient_microvolt_per_K": {"900 K": -356}, "undoped_seebeck_coefficient_with_scattering_by_density_of_states_microvolt_per_K": {"900 K": -742}, "undoped_seebeck_coefficient_by_axis_microvolt_per_K": {"a": {"900 K": -531}, "b": {"900 K": -445}, "c": {"900 K": 23}}, "undoped_conductivity_over_relaxation_time_1e18_per_ohm_m_s": {"900 K": 0.00016}, "undoped_conductivity_over_relaxation_time_by_axis_1e18_per_ohm_m_s": {"a": {"900 K": 0.00023}, "b": {"900 K": 0.00013}, "c": {"900 K": 0.00013}}, "undoped_carriers_of_each_sign_per_cm3": {"900 K": 1900000000000000.0}, "fermi_level_above_the_conduction_band_bottom_eV": {"300 K": [-0.05, 0.02, 0.16, null], "600 K": [-0.16, -0.04, 0.15, null], "900 K": [-0.29, -0.11, 0.12, null]}, "conductivity_mass_in_electron_masses": {"300 K": [0.44, 0.44, 0.47, null], "600 K": [0.46, 0.46, 0.48, null], "900 K": [0.48, 0.48, 0.5, null]}, "seebeck_mass_in_electron_masses": {"300 K": [0.46, 0.47, 0.48, null], "600 K": [0.47, 0.47, 0.48, null], "900 K": [0.48, 0.48, 0.49, null]}, "highest_power_factor_over_relaxation_time_1e10_W_per_m_K2_s": {"300 K": 3.0, "600 K": 8.4, "900 K": 15}, "doping_at_that_power_factor_per_cm3": {"300 K": 3e+19, "600 K": 8e+19, "900 K": 2e+20}, "seebeck_coefficient_at_that_power_factor_microvolt_per_K": {"300 K": -131, "600 K": -131, "900 K": -134}, "gap_of_these_bands_eV": 1.64}, "ground_state": {"method": "r²SCAN+rVV10", "program": "dft", "energy_above_hull_meV_per_atom": 24, "magnetic_order": "none"}, "notes_on_the_results": {"notes": ["The bands have a gap of 1.64 eV, against a gap of 1.88 eV without spin–orbit coupling.", "Within 0.3 eV of their bottom, the conduction bands have minima at the zone-boundary point k = (0, 1, 0) (one valley). Here k is in the reciprocal axes of the conventional cell. Valleys with a barrier of under 15 meV between them count as one. Where two bands cross, the interpolation can make the crossing look like a valley.", "The sums count the calculated bands' states within 1.2 eV of the band edges, with BoltzTraP2's limit on the Fermi function's argument (fd._FD_XMAX) set to 60. For the second set, our script finds the mean squared velocity at each energy in bins of 0.005 meV, on up to eight randomly shifted k-meshes.", "BoltzTraP2 interpolated the bands from 519 k-points that symmetry leaves distinct, and misses further points near the edges by about 1 meV. The crystal's lattice planes lie up to 11.7 Å apart, so each k-point near a band edge was put on a line of 16 across the zone, at right angles to those planes. As a check, the sums were repeated with lines of half as many, and with a Fourier series that is smoother from one line to the next, each time with other random shifts. That changes the given tables of Seebeck coefficients and conductivities by 4% or less, with a coefficient's size taken as at least 86 μV/K and at most 500.", "The undoped values hang on the gap, and the coefficient above all on the assumption that electrons and holes have the same relaxation time. At 900 K they hold only for a perfect crystal, since a real one's defects can outnumber so few carriers. At 300 and 600 K so few carriers cross the gap that they aren't given.", "A null Seebeck coefficient at one doping is where the Fermi level would lie over 0.5 eV beyond the gap, which wasn't calculated."]}, "run_times": {"this_property": ["r²SCAN single point, 2 runs (12 atoms): 12 s (24 k-points) and 22 s (96 k-points) on 4 vCPUs (AMD EPYC).", "r²SCAN single point with band energies (12 atoms, 24 k-points, bands at 49 k-points): 13 s on 16 vCPUs (AMD EPYC).", "r²SCAN single point with band energies (12 atoms, 24 k-points, bands at 8 k-points): 16 s on 4 vCPUs (AMD EPYC).", "r²SCAN+SOC single point with band energies, 3 runs (12 atoms, 24 k-points): from 24 s (bands at 28 k-points) to 65 s (bands at 80 k-points) on 16 vCPUs (Intel Xeon), summing to 2.4 min.", "r²SCAN+SOC single point with band energies, 2 runs (12 atoms, 24 k-points, bands at 199 k-points): 4.1 to 16 min each on 16 vCPUs (Intel Xeon).", "BoltzTraP2, band interpolation and Boltzmann transport, 3 runs (12 atoms, 11 bands): from 8 s (277 irreducible k-points) to 17 s (519 irreducible k-points) on 4 vCPUs (AMD EPYC), summing to 36 s.", "BoltzTraP2, band interpolation and search for valleys (12 atoms, 11 bands, 127 irreducible k-points): 3 s on 4 vCPUs (AMD EPYC).", "Together these used 6.1 vCPU-hours."]}}